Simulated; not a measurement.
{"formula": "Sc2Te3", "space_group": "P-1", "property": "refractive index and optical absorption", "method": {"name": "r²SCAN+rVV10 by independent particles, moved to HSE06's gap, without excitons, local fields, phonons or spin–orbit coupling", "program": "dft", "known_error": "In our tests on 54 crystals with direct gaps over 1.2 eV, it missed the refractive index measured below the gap by 3% on average, while Abbe numbers were about a quarter too high, and absorption near the edge was often only half the measured."}, "notes": ["If p, d or f levels of Te form a band edge, spin–orbit coupling mixes them, which can brighten a weak or forbidden transition, though not one that parity forbids.", "The remaining notes are on the crystal's structure and ground state.", "With spin–orbit coupling a gap in r²SCAN+rVV10 is usually too narrow, so it needn't be nearer the real one than the gap without."], "caution": "Some of these results are doubtful; see the notes after them.", "values": {"refractive_index_at_long_wavelengths": 3.28, "electronic_permittivity": 10.7, "refractive_index_at_589_nm": 4.21, "refractive_index_at_589_nm_by_polarisation": {"nearly perpendicular to the ab plane": 3.83, "at 49° from a": 4.37, "at 21° from b": 4.42}, "birefringence_at_long_wavelengths": 0.06, "birefringence_at_589_nm": 0.591, "abbe_number": null, "onset_of_direct_absorption_at_1_per_μm_eV": 1.39, "onset_above_band_gap_eV": 0.63, "onset_of_direct_absorption_at_10_per_μm_eV": 1.81, "direct_absorption_at_589_nm_per_μm": 20, "efficiency_of_an_ideal_solar_cell_0.5_μm_thick_by_direct_absorption_percent": 14.2}, "structure": {"cell": {"a": 7.132, "b": 7.134, "c": 13.719, "alpha": 94.88, "beta": 95.01, "gamma": 120.01}, "sites": [["Sc", "1a", 0, 0, 0], ["Sc", "1h", 0.5, 0.5, 0.5], ["Sc", "2i", 0.0821, 0.7492, 0.2458], ["Sc", "2i", 0.1693, 0.8359, 0.508], ["Sc", "2i", 0.3284, 0.6641, 0], ["Te", "2i", 0.042, 0.3739, 0.1272], ["Te", "2i", 0.1299, 0.1224, 0.3744], ["Te", "2i", 0.206, 0.5338, 0.6255], ["Te", "2i", 0.2926, 0.2917, 0.8751], ["Te", "2i", 0.3761, 0.0423, 0.1249], ["Te", "2i", 0.4507, 0.7869, 0.3745]], "relaxed_in": "r²SCAN+rVV10", "starting_structure": "a calculated one from the Materials Project"}, "ground_state": {"method": "r²SCAN+rVV10", "program": "dft", "energy_above_hull_meV_per_atom": 0, "magnetic_order": "none"}, "notes_on_the_results": {"notes": ["Every transition is moved up by 0.48 eV, which makes the least direct gap 1.32 eV, as in HSE06. The band gap in HSE06 is 0.76 eV, and without phonons nothing is absorbed between the two.", "The transition across r²SCAN+rVV10's least direct gap, at Γ, is weak: its Kane energy 2|p|²/m is 0.80 eV, as a mean over polarisations. That is summed over the 2 transitions within about 0.03 eV of the lowest. The first transition at that point whose mean Kane energy is 1 eV or more lies 0.05 eV higher.", "The polarisations' onsets lie close together: their spread, from where one reaches 1 per μm to where all do, is 0.07 eV.", "Up to 8 eV, the mean ε₂, smoothed by 0.1 eV, has a peak of 14 at 2.5 eV.", "Light of 589 nm lies above the direct gap, so the index there is the real part of a complex one, which we haven't tested and which can change fast with the wavelength. The mean index doesn't rise from 656 nm to 486, where it is 4.11 and 3.72, so it has no Abbe number.", "Sunlight (AM1.5G) offers 57.0 mA/cm² above the band gap of 0.76 eV, of which a film 500 nm thick on a mirror, with no reflection at its front, absorbs 33.1 by direct transitions. With only the radiative loss of a perfect absorber with that gap, a film's efficiency would be 14.2%. With so indirect a gap a real film also absorbs with a phonon's help, as silicon does, and could be far more efficient.", "Spin–orbit coupling, which is left out, narrows the least direct gap by 0.34 eV, and may move the onsets by as much. A solar cell's efficiency could be far from this one.", "The onsets share the error of HSE06's gap. In our tests on 27 semiconductors to which it gave under 1 eV, HSE06 missed the measured gap by 0.2 eV on average.", "The remaining notes are on the crystal's structure and ground state.", "The ground state's band edges weren't searched for again with spin–orbit coupling, so its gap with that may be too wide.", "In r²SCAN+rVV10, a gap as narrow as this crystal's is often half the real one, or less."]}, "run_times": {"this_property": ["HSE06 single point with band energies (20 atoms, 24 k-points, bands at 5 k-points): 64 s on 32 vCPUs (AMD EPYC).", "r²SCAN+rVV10 single point with independent-particle optics (20 atoms, 75 k-points, 285 bands, k·p interpolation between the k-points): 2.3 min on 16 vCPUs (AMD EPYC).", "r²SCAN+rVV10 single point with independent-particle optics (20 atoms, 75 k-points, 1 k-point for the optics, 72 empty bands): 54 s on 16 vCPUs (AMD EPYC).", "Together these used 86 vCPU-minutes."]}}